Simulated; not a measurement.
{"material": "Mo on Ge(111)", "family": "semiconductors under one contact", "design": {"semiconductor": "Ge", "face": "(111)", "contact": "Mo"}, "name": "Mo on Ge(111)", "semiconductor": "Ge", "semiconductor_face": "(111)", "contact": "Mo", "contact_structure": "bcc", "contact_space_group": "Im-3m", "spin": "none, so any magnetic order is left out", "terminating_element": null, "segregated_element": null, "method": "Periodic cells of alternating semiconductor and contact, each with two interfaces and its own orientation of the contact, which takes the strain. The learned potential PET-MAD chose each cell's endings and arrangement. Our DFT code then relaxed all but the semiconductor's middle in r²SCAN (PAW, 480 eV). A barrier joins r²SCAN's Fermi level to the bulk's HSE06 band edges through the electrostatic potential in that middle, with spin–orbit coupling in the valence edge. It and the interface energy are means of the cell's two interfaces. The interface energy is against the bulk semiconductor and the strained contact, whose strain energy is the learned potential's, at the chemical potentials given, and against the pure element for any added atoms. A relaxation has settled once its forces are under 0.12 eV/Å and the next step promises under 0.03 eV, or once they are under 0.35 eV/Å and two steps have gained under 0.03 eV.", "check_against_measurements": {"summary": "The calculated electron barriers were compared with 84 published values, for cleanly laid metals and a few silicides on 16 semiconductors, and their difference between two semiconductors under one contact was 0.42 eV off (root mean square), or 0.38 eV without two partly finished cases. Diamond, SiC, GaN and ZnO were then set aside, as their barriers had been 0.6 to 1.2 eV off in separate checks of changing the contact, and on the other eleven it was 0.30 eV off, against 0.58 eV for predicting none, with barriers that were 0.16 eV too low on average, and nearly 0.4 eV on ZnS, ZnTe and CdTe. The difference between two contacts on one III–V crystal was worse than predicting none, and so was that between two nitrides or other such compounds on Si or Ge. On Ge, counting a later comparison, six of the seven contacts that were calculated under 0.35 eV measure 0.49 to 0.60. The ordered alloys, InAs, GaSb, AlSb, AlP, BP, BAs, BeTe, CdSe, the polar faces of CdS, compound contacts on any of these but Si and Ge, hole barriers, interface energies and the effect of changing the face are unchecked.", "properties": {"electron barrier": {"bar": "missed, with an error in a change of 0.42 eV, against a bar of 0.40 and 1.50 for predicting no change, once two partly finished cases are counted", "least_change_taken_as_resolved": "0.45 eV"}}, "failed": {"a barrier's change between two contacts on one III–V crystal": "an error in a change of 0.22 eV, against a bar of 0.40 and 0.17 for predicting no change", "a barrier's change between two nitrides or other such compounds on Si or Ge": "an error in a change of 0.36 eV, against a bar of 0.40 and 0.26 for predicting no change"}}, "known_limit": "In the comparison with measurements, six of the seven contacts on Ge whose electron barriers were calculated under 0.35 eV measure 0.49 to 0.60 eV. So a low calculated electron barrier on Ge, or a high one for holes, is probably not a real contact's.", "notes": ["every interface is clean and at 0 K; the search lets the outer 3 to 4 Å of each crystal mix, which for a reactive metal can take up most or all of the contact, as that may be only 11 Å thick", "the search is short and can miss the lowest arrangement, and the barriers have no image lowering or band bending", "VASP supplied the band edges' small steps from the k-mesh to the true extrema, and the spin–orbit shift", "the k-mesh is shifted to leave out the zone's centre, so states at a band's very edge aren't sampled; a negative barrier means that the Fermi level lies in the band, and its size is rough"], "caution": "Some of these results are doubtful; see the notes after them.", "electron_barrier_eV": 0.59, "hole_barrier_eV": 0.06, "hse06_band_gap_eV": 0.65, "interface_energy_J_per_m2": 1.2, "values_are": "means over the cells", "cells_without_a_result": 0, "barrier_standard_error_eV": 0.07, "barrier_standard_error_is": "from these cells' scatter", "chemical_potentials_against_the_elements_eV": {"Ge": 0.0, "Mo": 0.0}, "cells": [{"contact_face": "(110)", "contact_strains_percent": [1.7, -2.3], "area_angstrom2": 83.7, "formula": "Ge88Mo74", "electron_barrier_eV": 0.43, "hole_barrier_eV": 0.22, "interface_energy_J_per_m2": 1.21, "rough_electron_barriers_at_the_semiconductors_upper_and_lower_faces_from_the_field_in_its_middle_eV": [0.53, 0.32], "k_mesh": [4, 4, 1], "largest_force_eV_per_angstrom": 0.096, "relaxation_settled": true, "thickest_mixed_layer_angstrom": 0.5, "contact_atoms": 74, "contact_atoms_over_3.6_angstrom_from_the_semiconductors": 48, "structure_from_the_learned_potential": {"lattice_angstrom": [[-8.027, 0.0, 0.0], [2.007, -10.427, 0.0], [2.343, -5.105, 37.321]], "species": ["Mo", "Mo", "Mo", "Mo", "Mo", "Mo", "Mo", "Mo", "Mo", "Mo", "Mo", "Mo", "Mo", "Mo", "Mo", "Mo", "Mo", "Mo", "Mo", "Mo", "Mo", "Mo", "Mo", "Mo", "Ge", "Ge", "Ge", "Ge", "Ge", "Ge", "Ge", "Ge", "Mo", "Ge", "Ge", "Ge", "Ge", "Ge", "Ge", "Ge", "Ge", "Ge", "Ge", "Ge", "Ge", "Ge", "Ge", "Ge", "Ge", "Ge", "Ge", "Ge", "Ge", "Ge", "Ge", "Ge", "Ge", "Ge", "Ge", "Ge", "Ge", "Ge", "Ge", "Ge", "Ge", "Ge", "Ge", "Ge", "Ge", "Ge", "Ge", "Ge", "Ge", "Ge", "Ge", "Ge", "Ge", "Ge", "Ge", "Ge", "Ge", "Ge", "Ge", "Ge", "Ge", "Ge", "Ge", "Ge", "Ge", "Ge", "Ge", "Ge", "Ge", "Ge", "Ge", "Ge", "Ge", "Ge", "Ge", "Ge", "Ge", "Ge", "Ge", "Ge", "Ge", "Mo", "Ge", "Ge", "Ge", "Ge", "Ge", "Ge", "Ge", "Ge", "Mo", "Mo", "Mo", "Mo", "Mo", "Mo", "Mo", "Mo", "Mo", "Mo", "Mo", "Mo", "Mo", "Mo", "Mo", "Mo", "Mo", "Mo", "Mo", "Mo", "Mo", "Mo", "Mo", "Mo", "Mo", "Mo", "Mo", "Mo", "Mo", "Mo", "Mo", "Mo", "Mo", "Mo", "Mo", "Mo", "Mo", "Mo", "Mo", "Mo", "Mo", "Mo", "Mo", "Mo", "Mo", "Mo", "Mo", "Mo"], "cartesian_positions_angstrom": [[-2.868, -8.172, -15.317], [-4.691, -5.581, -15.314], [-6.551, -2.966, -15.297], [-0.16, -8.162, -15.304], [-3.001, -0.366, -15.295], [0.642, -5.572, -15.282], [-3.836, -2.927, -15.274], [-5.7, -0.374, -15.278], [-5.528, -8.201, -15.264], [-2.001, -5.548, -15.243], [-0.356, -0.344, -15.23], [-1.173, -2.965, -15.219], [-1.926, -9.495, -13.192], [-5.602, -4.244, -13.188], [-3.795, -6.871, -13.084], [-1.149, -6.897, -13.072], [-2.94, -4.307, -13.06], [-6.451, -6.85, -13.046], [-7.407, -1.639, -13.042], [-4.762, -1.674, -13.02], [-4.577, -9.48, -13.007], [0.706, -9.442, -13.0], [-2.073, -1.667, -12.954], [-0.223, -4.274, -12.825], [-4.631, -5.194, -11.117], [-6.384, -2.987, -11.101], [-2.647, -8.278, -11.136], [-3.34, -0.344, -11.077], [-0.194, -0.311, -11.027], [-5.482, -8.079, -10.98], [-1.827, -3.234, -10.954], [0.239, -6.311, -10.954], [-2.301, -5.861, -10.593], [-4.154, -7.037, -8.883], [-1.895, -10.44, -8.673], [-6.026, -3.418, -8.664], [0.012, -6.877, -8.563], [-7.997, -0.058, -8.584], [-1.994, -3.476, -8.536], [-3.948, -9.293, -7.83], [-2.077, -5.831, -7.799], [0.055, -9.243, -7.799], [-5.982, -5.734, -7.792], [-4.01, -2.298, -7.791], [0.021, -2.336, -7.732], [0.0, -2.317, -5.325], [0.0, -9.268, -5.325], [-4.013, -2.317, -5.325], [-4.013, -9.268, -5.325], [-6.02, -5.793, -5.325], [-2.007, -5.793, -5.325], [-6.02, -1.158, -4.506], [-6.02, -8.11, -4.506], [-2.007, -1.158, -4.506], [-2.007, -8.11, -4.506], [-4.013, -4.634, -4.506], [0.0, -4.634, -4.506], [-6.02, -1.158, -2.048], [-6.02, -8.11, -2.048], [-2.007, -1.158, -2.048], [-2.007, -8.11, -2.048], [-4.013, -4.634, -2.048], [0.0, -4.634, -2.048], [-4.013, 0.0, -1.229], [-4.013, -6.951, -1.229], [0.0, 0.0, -1.229], [0.0, -6.951, -1.229], [-2.007, -3.476, -1.229], [-6.02, -3.476, -1.229], [-4.013, 0.0, 1.229], [-4.013, -6.951, 1.229], [0.0, 0.0, 1.229], [0.0, -6.951, 1.229], [-2.007, -3.476, 1.229], [-6.02, -3.476, 1.229], [0.0, -9.268, 2.048], [-2.007, -5.793, 2.048], [-4.013, -9.268, 2.048], [-6.02, -5.793, 2.048], [0.0, -2.317, 2.048], [-4.013, -2.317, 2.048], [0.0, -9.268, 4.506], [-2.007, -5.793, 4.506], [-4.013, -9.268, 4.506], [-6.02, -5.793, 4.506], [0.0, -2.317, 4.506], [-4.013, -2.317, 4.506], [-6.02, -8.11, 5.325], [0.0, -4.634, 5.325], [-2.007, -8.11, 5.325], [-4.013, -4.634, 5.325], [-6.02, -1.158, 5.325], [-2.007, -1.158, 5.325], [-0.013, -4.616, 7.744], [-3.996, -4.611, 7.776], [-2.046, -1.17, 7.806], [-5.984, -1.137, 7.803], [-2.023, -8.137, 7.83], [-6.026, -8.13, 7.802], [-6.035, -3.481, 8.547], [0.003, -6.911, 8.56], [-4.047, -6.905, 8.587], [-1.985, -3.509, 8.673], [-0.01, -0.091, 8.66], [-1.995, -10.438, 8.88], [-5.915, -9.2, 10.983], [-6.111, -3.652, 10.979], [-0.257, -1.375, 10.986], [-0.534, -9.43, 10.999], [-4.622, -6.714, 10.992], [0.304, -6.798, 11.015], [-3.835, -1.885, 11.049], [-3.4, -9.606, 11.09], [-1.822, -4.141, 11.098], [0.169, -2.883, 12.946], [-6.045, -5.453, 12.936], [-1.539, -8.052, 12.985], [-3.355, -5.452, 13.021], [-0.697, -5.496, 13.018], [-1.67, -0.294, 13.08], [-7.003, -0.23, 13.069], [1.175, -8.091, 13.121], [-4.324, -0.266, 13.13], [-2.521, -2.822, 13.145], [-4.161, -8.043, 13.139], [-5.159, -2.813, 13.159], [-6.953, -4.172, 15.265], [-0.585, -9.357, 15.289], [-2.425, -6.74, 15.284], [-0.738, -1.556, 15.305], [-4.275, -4.182, 15.289], [0.245, -6.759, 15.274], [-1.58, -4.152, 15.293], [-5.108, -6.758, 15.294], [-5.932, -9.394, 15.304], [-6.112, -1.569, 15.318], [-3.25, -9.361, 15.317], [-3.418, -1.541, 15.37], [-3.345, -5.467, 17.532], [-0.666, -5.468, 17.537], [-6.027, -5.463, 17.537], [-4.186, -8.065, 17.548], [-1.5, -8.064, 17.547], [1.166, -8.068, 17.551], [-4.341, -0.243, 17.552], [-1.662, -0.243, 17.569], [-7.022, -0.249, 17.558], [-5.196, -2.865, 17.547], [-2.515, -2.863, 17.546], [0.161, -2.865, 17.547], [-2.428, -6.765, 19.8], [0.26, -6.763, 19.8], [-5.109, -6.765, 19.8], [-3.263, -9.364, 19.798], [-0.583, -9.36, 19.803], [-5.945, -9.371, 19.81], [-3.434, -1.549, 19.8], [-0.756, -1.554, 19.791], [-6.11, -1.548, 19.782], [-4.28, -4.17, 19.796], [-1.598, -4.167, 19.792], [-6.945, -4.156, 19.8]]}, "structure_relaxed_in_r2scan": {"lattice_angstrom": [[-8.027, 0.0, 0.0], [2.007, -10.427, 0.0], [2.427, -5.022, 37.286]], "species": ["Mo", "Mo", "Mo", "Mo", "Mo", "Mo", "Mo", "Mo", "Mo", "Mo", "Mo", "Mo", "Mo", "Mo", "Mo", "Mo", "Mo", "Mo", "Mo", "Mo", "Mo", "Mo", "Mo", "Mo", "Ge", "Ge", "Ge", "Ge", "Ge", "Ge", "Ge", "Ge", "Mo", "Ge", "Ge", "Ge", "Ge", "Ge", "Ge", "Ge", "Ge", "Ge", "Ge", "Ge", "Ge", "Ge", "Ge", "Ge", "Ge", "Ge", "Ge", "Ge", "Ge", "Ge", "Ge", "Ge", "Ge", "Ge", "Ge", "Ge", "Ge", "Ge", "Ge", "Ge", "Ge", "Ge", "Ge", "Ge", "Ge", "Ge", "Ge", "Ge", "Ge", "Ge", "Ge", "Ge", "Ge", "Ge", "Ge", "Ge", "Ge", "Ge", "Ge", "Ge", "Ge", "Ge", "Ge", "Ge", "Ge", "Ge", "Ge", "Ge", "Ge", "Ge", "Ge", "Ge", "Ge", "Ge", "Ge", "Ge", "Ge", "Ge", "Ge", "Ge", "Ge", "Mo", "Ge", "Ge", "Ge", "Ge", "Ge", "Ge", "Ge", "Ge", "Mo", "Mo", "Mo", "Mo", "Mo", "Mo", "Mo", "Mo", "Mo", "Mo", "Mo", "Mo", "Mo", "Mo", "Mo", "Mo", "Mo", "Mo", "Mo", "Mo", "Mo", "Mo", "Mo", "Mo", "Mo", "Mo", "Mo", "Mo", "Mo", "Mo", "Mo", "Mo", "Mo", "Mo", "Mo", "Mo", "Mo", "Mo", "Mo", "Mo", "Mo", "Mo", "Mo", "Mo", "Mo", "Mo", "Mo", "Mo"], "cartesian_positions_angstrom": [[-2.9, -8.194, -15.316], [-4.729, -5.61, -15.312], [-6.589, -2.978, -15.312], [-0.204, -8.199, -15.303], [-3.037, -0.4, -15.315], [0.61, -5.608, -15.265], [-3.884, -2.966, -15.285], [-5.74, -0.398, -15.28], [-5.572, -8.232, -15.288], [-2.04, -5.585, -15.262], [-0.402, -0.375, -15.24], [-1.21, -2.997, -15.23], [-1.958, -9.539, -13.186], [-5.632, -4.238, -13.183], [-3.841, -6.91, -13.115], [-1.196, -6.928, -13.059], [-2.956, -4.354, -13.046], [-6.51, -6.897, -13.038], [-7.443, -1.678, -13.031], [-4.797, -1.704, -13.059], [-4.633, -9.507, -13.055], [0.703, -9.488, -13.026], [-2.143, -1.714, -12.97], [-0.257, -4.318, -12.884], [-4.683, -5.237, -11.136], [-6.395, -3.002, -11.08], [-2.684, -8.307, -11.143], [-3.396, -0.394, -11.071], [-0.218, -0.312, -11.024], [-5.51, -8.139, -10.974], [-1.753, -3.243, -10.986], [0.213, -6.238, -10.983], [-2.337, -5.849, -10.674], [-4.113, -7.026, -8.832], [-1.883, -10.461, -8.657], [-6.047, -3.409, -8.649], [0.028, -6.881, -8.586], [-8.003, -0.045, -8.583], [-2.011, -3.501, -8.564], [-3.941, -9.302, -7.831], [-2.069, -5.86, -7.799], [0.055, -9.242, -7.801], [-5.974, -5.734, -7.786], [-4.017, -2.316, -7.787], [-0.007, -2.337, -7.73], [0.0, -2.317, -5.325], [0.0, -9.268, -5.325], [-4.013, -2.317, -5.325], [-4.013, -9.268, -5.325], [-6.02, -5.793, -5.325], [-2.007, -5.793, -5.325], [-6.02, -1.158, -4.506], [-6.02, -8.11, -4.506], [-2.007, -1.158, -4.506], [-2.007, -8.11, -4.506], [-4.013, -4.634, -4.506], [0.0, -4.634, -4.506], [-6.02, -1.158, -2.048], [-6.02, -8.11, -2.048], [-2.007, -1.158, -2.048], [-2.007, -8.11, -2.048], [-4.013, -4.634, -2.048], [0.0, -4.634, -2.048], [-4.013, 0.0, -1.229], [-4.013, -6.951, -1.229], [0.0, 0.0, -1.229], [0.0, -6.951, -1.229], [-2.007, -3.476, -1.229], [-6.02, -3.476, -1.229], [-4.013, 0.0, 1.229], [-4.013, -6.951, 1.229], [0.0, 0.0, 1.229], [0.0, -6.951, 1.229], [-2.007, -3.476, 1.229], [-6.02, -3.476, 1.229], [0.0, -9.268, 2.048], [-2.007, -5.793, 2.048], [-4.013, -9.268, 2.048], [-6.02, -5.793, 2.048], [0.0, -2.317, 2.048], [-4.013, -2.317, 2.048], [0.0, -9.268, 4.506], [-2.007, -5.793, 4.506], [-4.013, -9.268, 4.506], [-6.02, -5.793, 4.506], [0.0, -2.317, 4.506], [-4.013, -2.317, 4.506], [-6.02, -8.11, 5.325], [0.0, -4.634, 5.325], [-2.007, -8.11, 5.325], [-4.013, -4.634, 5.325], [-6.02, -1.158, 5.325], [-2.007, -1.158, 5.325], [-0.022, -4.644, 7.736], [-4.048, -4.664, 7.779], [-2.058, -1.231, 7.807], [-6.007, -1.165, 7.8], [-2.045, -8.168, 7.834], [-6.069, -8.161, 7.799], [-6.062, -3.497, 8.577], [-0.022, -6.941, 8.568], [-4.093, -6.966, 8.622], [-2.022, -3.585, 8.654], [-0.041, -0.117, 8.657], [-2.004, -10.481, 8.83], [-5.808, -9.143, 10.92], [-6.206, -3.605, 11.018], [-0.351, -1.309, 11.032], [-0.47, -9.343, 11.0], [-4.592, -6.614, 11.037], [0.202, -6.725, 11.019], [-3.873, -1.819, 11.057], [-3.312, -9.552, 11.085], [-1.859, -4.176, 11.079], [0.208, -2.789, 12.998], [-5.981, -5.384, 12.977], [-1.488, -8.015, 13.02], [-3.329, -5.405, 13.036], [-0.66, -5.408, 13.03], [-1.616, -0.191, 13.092], [-6.972, -0.167, 13.03], [1.205, -8.007, 13.072], [-4.304, -0.2, 13.15], [-2.482, -2.778, 13.117], [-4.114, -7.982, 13.156], [-5.132, -2.774, 13.168], [-6.922, -4.112, 15.282], [-0.538, -9.288, 15.287], [-2.383, -6.681, 15.293], [-0.694, -1.482, 15.298], [-4.231, -4.115, 15.296], [0.281, -6.696, 15.285], [-1.548, -4.086, 15.285], [-5.071, -6.705, 15.286], [-5.888, -9.323, 15.311], [-6.068, -1.513, 15.335], [-3.215, -9.319, 15.319], [-3.374, -1.486, 15.347], [-3.312, -5.4, 17.515], [-0.627, -5.407, 17.521], [-5.984, -5.402, 17.521], [-4.139, -8.004, 17.533], [-1.464, -8.004, 17.532], [1.211, -8.007, 17.528], [-4.297, -0.18, 17.538], [-1.626, -0.183, 17.534], [-6.981, -0.185, 17.539], [-5.155, -2.794, 17.523], [-2.47, -2.796, 17.528], [0.199, -2.809, 17.538], [-2.382, -6.712, 19.774], [0.3, -6.704, 19.773], [-5.068, -6.707, 19.778], [-3.224, -9.308, 19.78], [-0.535, -9.312, 19.78], [-5.902, -9.311, 19.78], [-3.391, -1.497, 19.776], [-0.712, -1.499, 19.769], [-6.067, -1.487, 19.766], [-4.234, -4.111, 19.784], [-1.554, -4.117, 19.77], [-6.903, -4.101, 19.765]]}}, {"contact_face": "(110)", "contact_strains_percent": [2.4, -3.0], "area_angstrom2": 55.8, "formula": "Ge60Mo51", "electron_barrier_eV": 0.78, "hole_barrier_eV": -0.13, "interface_energy_J_per_m2": 1.2, "rough_electron_barriers_at_the_semiconductors_upper_and_lower_faces_from_the_field_in_its_middle_eV": [0.72, 0.84], "k_mesh": [4, 4, 1], "largest_force_eV_per_angstrom": 0.105, "relaxation_settled": true, "thickest_mixed_layer_angstrom": 0.2, "contact_atoms": 51, "contact_atoms_over_3.6_angstrom_from_the_semiconductors": 32, "structure_from_the_learned_potential": {"lattice_angstrom": [[0.0, 6.951, 0.0], [-8.027, 0.0, 0.0], [1.73, 1.666, 37.851]], "species": ["Mo", "Mo", "Mo", "Mo", "Mo", "Mo", "Mo", "Mo", "Mo", "Mo", "Mo", "Mo", "Mo", "Mo", "Mo", "Mo", "Ge", "Ge", "Mo", "Ge", "Mo", "Ge", "Ge", "Ge", "Ge", "Ge", "Ge", "Ge", "Ge", "Ge", "Ge", "Ge", "Ge", "Ge", "Ge", "Ge", "Ge", "Ge", "Ge", "Ge", "Ge", "Ge", "Ge", "Ge", "Ge", "Ge", "Ge", "Ge", "Ge", "Ge", "Ge", "Ge", "Ge", "Ge", "Ge", "Ge", "Ge", "Ge", "Ge", "Ge", "Ge", "Ge", "Ge", "Ge", "Ge", "Ge", "Ge", "Ge", "Ge", "Ge", "Ge", "Ge", "Ge", "Ge", "Mo", "Ge", "Ge", "Ge", "Ge", "Mo", "Mo", "Mo", "Mo", "Mo", "Mo", "Mo", "Mo", "Mo", "Mo", "Mo", "Mo", "Mo", "Mo", "Mo", "Mo", "Mo", "Mo", "Mo", "Mo", "Mo", "Mo", "Mo", "Mo", "Mo", "Mo", "Mo", "Mo", "Mo", "Mo", "Mo", "Mo"], "cartesian_positions_angstrom": [[-3.885, 4.315, -15.683], [-0.868, 5.184, -15.667], [-5.884, 6.071, -15.648], [-1.876, 2.53, -15.639], [-6.898, 3.401, -15.647], [-2.872, -0.017, -15.642], [-4.902, 1.678, -15.636], [-7.901, 0.851, -15.582], [-2.391, 4.736, -13.576], [-7.39, 5.609, -13.529], [-5.424, 3.864, -13.501], [-3.392, 2.155, -13.469], [-0.386, 3.025, -13.407], [-4.331, 6.488, -13.379], [-1.359, 0.401, -13.203], [-6.411, 1.238, -13.235], [-3.964, 4.652, -11.422], [-0.895, 5.208, -11.457], [-2.051, 2.932, -11.239], [-6.123, 6.223, -11.291], [-6.81, 3.71, -11.218], [-4.796, 2.216, -11.203], [-3.022, 0.419, -11.094], [-8.011, 1.39, -11.008], [0.031, 0.036, -8.717], [-3.908, 6.916, -8.64], [-6.079, 3.476, -8.682], [-2.041, 3.426, -8.673], [-0.052, 4.63, -7.817], [-5.98, 1.158, -7.811], [-4.036, 4.582, -7.805], [-1.944, 1.163, -7.742], [-6.02, 1.158, -5.325], [0.0, 4.634, -5.325], [-2.007, 1.158, -5.325], [-4.013, 4.634, -5.325], [-4.013, 2.317, -4.506], [-6.02, 5.793, -4.506], [0.0, 2.317, -4.506], [-2.007, 5.793, -4.506], [-4.013, 2.317, -2.048], [-6.02, 5.793, -2.048], [0.0, 2.317, -2.048], [-2.007, 5.793, -2.048], [-2.007, 3.476, -1.229], [-4.013, 6.951, -1.229], [-6.02, 3.476, -1.229], [0.0, 6.951, -1.229], [-2.007, 3.476, 1.229], [-4.013, 6.951, 1.229], [-6.02, 3.476, 1.229], [0.0, 6.951, 1.229], [0.0, 4.634, 2.048], [-2.007, 1.158, 2.048], [-4.013, 4.634, 2.048], [-6.02, 1.158, 2.048], [0.0, 4.634, 4.506], [-2.007, 1.158, 4.506], [-4.013, 4.634, 4.506], [-6.02, 1.158, 4.506], [-6.02, 5.793, 5.325], [0.0, 2.317, 5.325], [-2.007, 5.793, 5.325], [-4.013, 2.317, 5.325], [-5.981, 5.838, 7.796], [-2.033, 5.798, 7.756], [-3.982, 2.271, 7.832], [-8.03, 2.318, 7.784], [-6.006, 3.511, 8.578], [-3.999, 6.918, 8.927], [-1.993, 3.499, 8.596], [-8.053, 6.908, 8.66], [-8.44, 5.845, 11.022], [-6.491, 3.943, 11.032], [-1.567, 3.529, 11.133], [-3.636, 4.952, 11.028], [-5.456, 7.373, 11.192], [-7.746, 1.706, 11.229], [-2.724, 1.204, 11.262], [-7.22, 6.858, 13.213], [-5.166, 5.112, 13.093], [-2.149, 5.999, 13.114], [-3.152, 3.33, 13.212], [-8.143, 4.215, 13.285], [-6.131, 2.505, 13.308], [-1.143, 1.601, 13.387], [-4.162, 0.787, 13.353], [-8.679, 6.382, 15.465], [-3.656, 5.515, 15.423], [-1.653, 3.823, 15.436], [-6.664, 4.687, 15.458], [-7.652, 2.059, 15.481], [-5.668, 7.241, 15.484], [-4.662, 2.966, 15.474], [-2.655, 1.187, 15.512], [-2.153, 5.96, 17.712], [-3.156, 3.372, 17.723], [-4.16, 0.749, 17.714], [-5.163, 5.104, 17.719], [-6.156, 2.496, 17.705], [-7.172, 6.842, 17.712], [-8.164, 4.232, 17.72], [-1.148, 1.632, 17.725], [-3.664, 5.535, 19.966], [-4.66, 2.926, 19.964], [-5.662, 7.283, 19.964], [-6.67, 4.662, 19.954], [-7.666, 2.061, 19.968], [-8.677, 6.402, 19.96], [-1.654, 3.797, 19.962], [-2.65, 1.195, 19.956]]}, "structure_relaxed_in_r2scan": {"lattice_angstrom": [[0.0, 6.951, 0.0], [-8.027, 0.0, 0.0], [1.753, 1.687, 37.897]], "species": ["Mo", "Mo", "Mo", "Mo", "Mo", "Mo", "Mo", "Mo", "Mo", "Mo", "Mo", "Mo", "Mo", "Mo", "Mo", "Mo", "Ge", "Ge", "Mo", "Ge", "Mo", "Ge", "Ge", "Ge", "Ge", "Ge", "Ge", "Ge", "Ge", "Ge", "Ge", "Ge", "Ge", "Ge", "Ge", "Ge", "Ge", "Ge", "Ge", "Ge", "Ge", "Ge", "Ge", "Ge", "Ge", "Ge", "Ge", "Ge", "Ge", "Ge", "Ge", "Ge", "Ge", "Ge", "Ge", "Ge", "Ge", "Ge", "Ge", "Ge", "Ge", "Ge", "Ge", "Ge", "Ge", "Ge", "Ge", "Ge", "Ge", "Ge", "Ge", "Ge", "Ge", "Ge", "Mo", "Ge", "Ge", "Ge", "Ge", "Mo", "Mo", "Mo", "Mo", "Mo", "Mo", "Mo", "Mo", "Mo", "Mo", "Mo", "Mo", "Mo", "Mo", "Mo", "Mo", "Mo", "Mo", "Mo", "Mo", "Mo", "Mo", "Mo", "Mo", "Mo", "Mo", "Mo", "Mo", "Mo", "Mo", "Mo", "Mo"], "cartesian_positions_angstrom": [[-3.907, 4.305, -15.718], [-0.882, 5.173, -15.691], [-5.889, 6.047, -15.677], [-1.89, 2.535, -15.666], [-6.918, 3.405, -15.692], [-2.888, -0.03, -15.651], [-4.916, 1.679, -15.675], [-7.912, 0.842, -15.605], [-2.401, 4.719, -13.582], [-7.424, 5.582, -13.568], [-5.436, 3.838, -13.527], [-3.396, 2.138, -13.509], [-0.378, 3.005, -13.401], [-4.371, 6.482, -13.424], [-1.408, 0.383, -13.193], [-6.446, 1.217, -13.286], [-4.001, 4.656, -11.449], [-0.92, 5.222, -11.435], [-2.072, 2.925, -11.286], [-6.188, 6.226, -11.331], [-6.821, 3.688, -11.263], [-4.792, 2.2, -11.26], [-3.018, 0.397, -11.042], [-8.038, 1.409, -10.952], [0.058, 0.055, -8.669], [-3.88, 6.938, -8.562], [-6.099, 3.485, -8.714], [-2.038, 3.453, -8.724], [-0.064, 4.637, -7.806], [-5.96, 1.194, -7.803], [-4.04, 4.564, -7.815], [-1.918, 1.207, -7.738], [-6.02, 1.158, -5.325], [0.0, 4.634, -5.325], [-2.007, 1.158, -5.325], [-4.013, 4.634, -5.325], [-4.013, 2.317, -4.506], [-6.02, 5.793, -4.506], [0.0, 2.317, -4.506], [-2.007, 5.793, -4.506], [-4.013, 2.317, -2.048], [-6.02, 5.793, -2.048], [0.0, 2.317, -2.048], [-2.007, 5.793, -2.048], [-2.007, 3.476, -1.229], [-4.013, 6.951, -1.229], [-6.02, 3.476, -1.229], [0.0, 6.951, -1.229], [-2.007, 3.476, 1.229], [-4.013, 6.951, 1.229], [-6.02, 3.476, 1.229], [0.0, 6.951, 1.229], [0.0, 4.634, 2.048], [-2.007, 1.158, 2.048], [-4.013, 4.634, 2.048], [-6.02, 1.158, 2.048], [0.0, 4.634, 4.506], [-2.007, 1.158, 4.506], [-4.013, 4.634, 4.506], [-6.02, 1.158, 4.506], [-6.02, 5.793, 5.325], [0.0, 2.317, 5.325], [-2.007, 5.793, 5.325], [-4.013, 2.317, 5.325], [-6.022, 5.786, 7.787], [-2.051, 5.723, 7.729], [-3.986, 2.262, 7.839], [-8.061, 2.278, 7.801], [-6.032, 3.464, 8.591], [-4.003, 6.837, 8.813], [-2.007, 3.461, 8.651], [-8.098, 6.847, 8.628], [-8.397, 5.919, 11.038], [-6.363, 4.014, 11.053], [-1.547, 3.561, 11.173], [-3.569, 5.098, 11.024], [-5.47, 7.419, 11.192], [-7.682, 1.794, 11.276], [-2.724, 1.232, 11.261], [-7.202, 6.876, 13.257], [-5.138, 5.095, 13.147], [-2.132, 6.006, 13.16], [-3.173, 3.367, 13.206], [-8.126, 4.252, 13.288], [-6.135, 2.513, 13.343], [-1.148, 1.625, 13.4], [-4.157, 0.817, 13.359], [-8.67, 6.404, 15.491], [-3.658, 5.542, 15.452], [-1.638, 3.83, 15.461], [-6.66, 4.7, 15.501], [-7.654, 2.066, 15.517], [-5.657, 7.264, 15.515], [-4.649, 2.97, 15.518], [-2.652, 1.213, 15.531], [-2.141, 5.968, 17.729], [-3.151, 3.386, 17.739], [-4.153, 0.76, 17.735], [-5.154, 5.116, 17.745], [-6.153, 2.507, 17.729], [-7.158, 6.855, 17.745], [-8.161, 4.242, 17.727], [-1.14, 1.647, 17.739], [-3.654, 5.549, 19.982], [-4.652, 2.939, 19.986], [-5.659, 7.302, 19.99], [-6.658, 4.672, 19.982], [-7.664, 2.081, 19.993], [-8.67, 6.412, 19.981], [-1.64, 3.807, 19.99], [-2.638, 1.206, 19.973]]}}, {"contact_face": "(211)", "contact_strains_percent": [2.1, -3.7], "area_angstrom2": 83.7, "formula": "Ge92Mo66", "electron_barrier_eV": 0.61, "hole_barrier_eV": 0.04, "interface_energy_J_per_m2": 1.19, "k_mesh": [4, 2, 1], "largest_force_eV_per_angstrom": 0.07, "relaxation_settled": true, "thickest_mixed_layer_angstrom": 0.4, "contact_atoms": 66, "contact_atoms_over_3.6_angstrom_from_the_semiconductors": 34, "structure_from_the_learned_potential": {"lattice_angstrom": [[0.0, 6.951, 0.0], [-12.04, 0.0, 0.0], [-0.809, -2.945, 36.883]], "species": ["Mo", "Mo", "Mo", "Mo", "Mo", "Mo", "Mo", "Mo", "Mo", "Mo", "Mo", "Mo", "Mo", "Mo", "Ge", "Ge", "Mo", "Mo", "Mo", "Mo", "Mo", "Ge", "Ge", "Ge", "Ge", "Ge", "Ge", "Ge", "Ge", "Ge", "Ge", "Ge", "Ge", "Ge", "Ge", "Ge", "Ge", "Ge", "Ge", "Ge", "Ge", "Ge", "Ge", "Ge", "Ge", "Ge", "Ge", "Ge", "Ge", "Ge", "Ge", "Ge", "Ge", "Ge", "Ge", "Ge", "Ge", "Ge", "Ge", "Ge", "Ge", "Ge", "Ge", "Ge", "Ge", "Ge", "Ge", "Ge", "Ge", "Ge", "Ge", "Ge", "Ge", "Ge", "Ge", "Ge", "Ge", "Ge", "Ge", "Ge", "Ge", "Ge", "Ge", "Ge", "Ge", "Ge", "Ge", "Ge", "Ge", "Ge", "Ge", "Ge", "Ge", "Ge", "Ge", "Ge", "Ge", "Ge", "Ge", "Ge", "Ge", "Ge", "Ge", "Ge", "Ge", "Ge", "Ge", "Ge", "Ge", "Mo", "Mo", "Mo", "Mo", "Mo", "Ge", "Ge", "Mo", "Mo", "Mo", "Mo", "Mo", "Mo", "Mo", "Mo", "Mo", "Mo", "Mo", "Mo", "Mo", "Mo", "Mo", "Mo", "Mo", "Mo", "Mo", "Mo", "Mo", "Mo", "Mo", "Mo", "Mo", "Mo", "Mo", "Mo", "Mo", "Mo", "Mo", "Mo", "Mo", "Mo", "Mo", "Mo", "Mo", "Mo", "Mo", "Mo", "Mo", "Mo"], "cartesian_positions_angstrom": [[-8.903, 1.619, -16.062], [-5.465, 4.627, -16.044], [-7.18, 6.632, -15.994], [-10.642, 3.62, -15.956], [-0.312, 5.607, -15.915], [-2.016, 0.666, -15.888], [-3.77, 2.659, -15.901], [-8.356, 4.476, -14.798], [-4.913, 0.524, -14.734], [-10.036, 6.469, -14.721], [-11.775, 1.459, -14.668], [-3.197, 5.474, -14.653], [-6.664, 2.539, -14.642], [-1.482, 3.469, -14.566], [-6.109, 5.25, -13.594], [-9.322, 2.313, -13.582], [-11.13, 4.143, -13.381], [-0.719, 6.29, -13.311], [-2.675, 1.254, -13.33], [-7.776, 0.216, -13.245], [-4.322, 3.44, -13.221], [-5.565, 1.248, -12.303], [-0.417, 2.28, -12.172], [-10.08, 6.252, -12.154], [-2.805, 5.382, -12.105], [-9.704, 3.801, -11.127], [-7.959, 1.832, -11.137], [-2.706, 2.872, -11.128], [-7.722, 5.598, -11.123], [-6.034, 3.607, -11.081], [-12.061, 0.14, -10.956], [-3.772, 0.37, -10.864], [-7.976, 0.06, -8.876], [-2.082, 3.432, -8.717], [-10.043, 3.541, -8.661], [-5.995, 3.492, -8.592], [-0.006, 0.025, -8.539], [-4.007, 0.016, -8.483], [-9.978, 1.185, -7.842], [-0.047, 4.617, -7.841], [-8.022, 4.707, -7.79], [-6.042, 1.172, -7.784], [-4.008, 4.623, -7.774], [-2.006, 1.187, -7.74], [-6.02, 1.158, -5.325], [-8.027, 4.634, -5.325], [-2.007, 1.158, -5.325], [-4.013, 4.634, -5.325], [-10.033, 1.158, -5.325], [0.0, 4.634, -5.325], [-4.013, 2.317, -4.506], [-6.02, 5.793, -4.506], [0.0, 2.317, -4.506], [-2.007, 5.793, -4.506], [-8.027, 2.317, -4.506], [-10.033, 5.793, -4.506], [-4.013, 2.317, -2.048], [-6.02, 5.793, -2.048], [0.0, 2.317, -2.048], [-2.007, 5.793, -2.048], [-8.027, 2.317, -2.048], [-10.033, 5.793, -2.048], [-2.007, 3.476, -1.229], [-4.013, 6.951, -1.229], [-10.033, 3.476, -1.229], [0.0, 6.951, -1.229], [-6.02, 3.476, -1.229], [-8.027, 6.951, -1.229], [-2.007, 3.476, 1.229], [-4.013, 6.951, 1.229], [-10.033, 3.476, 1.229], [0.0, 6.951, 1.229], [-6.02, 3.476, 1.229], [-8.027, 6.951, 1.229], [0.0, 4.634, 2.048], [-2.007, 1.158, 2.048], [-8.027, 4.634, 2.048], [-10.033, 1.158, 2.048], [-4.013, 4.634, 2.048], [-6.02, 1.158, 2.048], [0.0, 4.634, 4.506], [-2.007, 1.158, 4.506], [-8.027, 4.634, 4.506], [-10.033, 1.158, 4.506], [-4.013, 4.634, 4.506], [-6.02, 1.158, 4.506], [-10.033, 5.793, 5.325], [0.0, 2.317, 5.325], [-6.02, 5.793, 5.325], [-8.027, 2.317, 5.325], [-2.007, 5.793, 5.325], [-4.013, 2.317, 5.325], [-1.981, 5.818, 7.741], [-4.08, 2.343, 7.806], [-11.915, 2.363, 7.78], [-9.902, 5.715, 7.797], [-6.17, 5.851, 7.836], [-8.072, 2.338, 7.824], [-4.07, 6.93, 8.444], [-11.914, 6.929, 8.47], [-2.006, 3.459, 8.474], [-6.026, 3.544, 8.785], [-10.011, 3.478, 8.957], [-8.107, 0.105, 8.963], [-10.877, 6.843, 10.75], [-0.507, 2.037, 10.798], [-4.013, 6.18, 10.758], [-2.309, 4.284, 10.786], [-7.26, 2.723, 10.839], [-5.082, 3.949, 11.73], [-10.252, 2.822, 11.654], [-8.568, 0.742, 11.661], [-1.725, 6.943, 11.882], [0.004, 4.796, 11.942], [-3.606, 1.834, 11.932], [-6.898, 5.792, 11.927], [-9.689, 5.608, 13.007], [-6.238, 1.607, 13.087], [-11.43, 0.75, 13.151], [-8.03, 3.633, 13.121], [-1.134, 2.729, 13.214], [-4.588, 6.634, 13.225], [-2.876, 4.678, 13.263], [-2.275, 0.554, 14.39], [-9.141, 1.502, 14.354], [-0.515, 5.512, 14.391], [-5.745, 4.483, 14.371], [-10.853, 3.492, 14.4], [-4.007, 2.535, 14.469], [-7.449, 6.476, 14.442], [-10.3, 6.301, 15.672], [-8.577, 4.326, 15.668], [-5.136, 0.359, 15.742], [-6.862, 2.328, 15.686], [-3.405, 5.343, 15.764], [-1.689, 3.342, 15.754], [0.037, 1.361, 15.718], [-8.003, 0.194, 16.987], [-6.285, 5.158, 17.02], [-2.842, 1.194, 17.066], [-4.57, 3.187, 17.011], [-1.133, 6.173, 17.016], [-11.445, 4.174, 16.996], [-9.723, 2.178, 16.985], [-5.718, 1.026, 18.336], [-3.988, 5.992, 18.371], [-0.547, 2.012, 18.351], [-2.266, 4.012, 18.359], [-10.881, 6.982, 18.294], [-9.152, 5.0, 18.298], [-7.436, 3.022, 18.295], [-3.394, 1.864, 19.66], [-1.717, 6.817, 19.695], [-10.315, 2.838, 19.575], [0.018, 4.827, 19.61], [-8.594, 0.867, 19.615], [-6.86, 5.845, 19.624], [-5.129, 3.85, 19.632]]}, "structure_relaxed_in_r2scan": {"lattice_angstrom": [[0.0, 6.951, 0.0], [-12.04, 0.0, 0.0], [-0.835, -2.946, 36.843]], "species": ["Mo", "Mo", "Mo", "Mo", "Mo", "Mo", "Mo", "Mo", "Mo", "Mo", "Mo", "Mo", "Mo", "Mo", "Ge", "Ge", "Mo", "Mo", "Mo", "Mo", "Mo", "Ge", "Ge", "Ge", "Ge", "Ge", "Ge", "Ge", "Ge", "Ge", "Ge", "Ge", "Ge", "Ge", "Ge", "Ge", "Ge", "Ge", "Ge", "Ge", "Ge", "Ge", "Ge", "Ge", "Ge", "Ge", "Ge", "Ge", "Ge", "Ge", "Ge", "Ge", "Ge", "Ge", "Ge", "Ge", "Ge", "Ge", "Ge", "Ge", "Ge", "Ge", "Ge", "Ge", "Ge", "Ge", "Ge", "Ge", "Ge", "Ge", "Ge", "Ge", "Ge", "Ge", "Ge", "Ge", "Ge", "Ge", "Ge", "Ge", "Ge", "Ge", "Ge", "Ge", "Ge", "Ge", "Ge", "Ge", "Ge", "Ge", "Ge", "Ge", "Ge", "Ge", "Ge", "Ge", "Ge", "Ge", "Ge", "Ge", "Ge", "Ge", "Ge", "Ge", "Ge", "Ge", "Ge", "Ge", "Ge", "Mo", "Mo", "Mo", "Mo", "Mo", "Ge", "Ge", "Mo", "Mo", "Mo", "Mo", "Mo", "Mo", "Mo", "Mo", "Mo", "Mo", "Mo", "Mo", "Mo", "Mo", "Mo", "Mo", "Mo", "Mo", "Mo", "Mo", "Mo", "Mo", "Mo", "Mo", "Mo", "Mo", "Mo", "Mo", "Mo", "Mo", "Mo", "Mo", "Mo", "Mo", "Mo", "Mo", "Mo", "Mo", "Mo", "Mo", "Mo", "Mo"], "cartesian_positions_angstrom": [[-8.854, 1.608, -16.027], [-5.41, 4.598, -15.997], [-7.14, 6.592, -15.947], [-10.608, 3.602, -15.925], [-0.284, 5.591, -15.917], [-1.984, 0.636, -15.873], [-3.726, 2.626, -15.898], [-8.326, 4.463, -14.756], [-4.878, 0.517, -14.695], [-10.013, 6.453, -14.681], [-11.739, 1.452, -14.625], [-3.167, 5.463, -14.603], [-6.624, 2.519, -14.588], [-1.471, 3.442, -14.576], [-6.089, 5.254, -13.582], [-9.348, 2.286, -13.571], [-11.114, 4.192, -13.378], [-0.785, 6.212, -13.319], [-2.599, 1.29, -13.342], [-7.76, 0.229, -13.282], [-4.301, 3.423, -13.198], [-5.61, 1.284, -12.24], [-0.423, 2.433, -12.093], [-10.057, 6.293, -12.098], [-2.81, 5.342, -12.015], [-9.726, 3.839, -11.107], [-7.977, 1.834, -11.138], [-2.789, 2.767, -11.07], [-7.672, 5.656, -11.106], [-5.976, 3.649, -11.038], [-12.069, 0.23, -11.022], [-3.822, 0.337, -10.86], [-7.998, 0.027, -8.828], [-2.099, 3.426, -8.701], [-10.049, 3.519, -8.654], [-6.007, 3.49, -8.572], [-0.028, 0.023, -8.586], [-4.023, 0.02, -8.46], [-10.008, 1.16, -7.84], [-0.054, 4.615, -7.855], [-8.039, 4.669, -7.782], [-6.066, 1.158, -7.777], [-4.02, 4.624, -7.763], [-2.009, 1.172, -7.736], [-6.02, 1.158, -5.325], [-8.027, 4.634, -5.325], [-2.007, 1.158, -5.325], [-4.013, 4.634, -5.325], [-10.033, 1.158, -5.325], [0.0, 4.634, -5.325], [-4.013, 2.317, -4.506], [-6.02, 5.793, -4.506], [0.0, 2.317, -4.506], [-2.007, 5.793, -4.506], [-8.027, 2.317, -4.506], [-10.033, 5.793, -4.506], [-4.013, 2.317, -2.048], [-6.02, 5.793, -2.048], [0.0, 2.317, -2.048], [-2.007, 5.793, -2.048], [-8.027, 2.317, -2.048], [-10.033, 5.793, -2.048], [-2.007, 3.476, -1.229], [-4.013, 6.951, -1.229], [-10.033, 3.476, -1.229], [0.0, 6.951, -1.229], [-6.02, 3.476, -1.229], [-8.027, 6.951, -1.229], [-2.007, 3.476, 1.229], [-4.013, 6.951, 1.229], [-10.033, 3.476, 1.229], [0.0, 6.951, 1.229], [-6.02, 3.476, 1.229], [-8.027, 6.951, 1.229], [0.0, 4.634, 2.048], [-2.007, 1.158, 2.048], [-8.027, 4.634, 2.048], [-10.033, 1.158, 2.048], [-4.013, 4.634, 2.048], [-6.02, 1.158, 2.048], [0.0, 4.634, 4.506], [-2.007, 1.158, 4.506], [-8.027, 4.634, 4.506], [-10.033, 1.158, 4.506], [-4.013, 4.634, 4.506], [-6.02, 1.158, 4.506], [-10.033, 5.793, 5.325], [0.0, 2.317, 5.325], [-6.02, 5.793, 5.325], [-8.027, 2.317, 5.325], [-2.007, 5.793, 5.325], [-4.013, 2.317, 5.325], [-2.0, 5.84, 7.744], [-4.092, 2.348, 7.81], [-11.916, 2.376, 7.776], [-9.898, 5.721, 7.791], [-6.202, 5.866, 7.826], [-8.102, 2.349, 7.816], [-4.101, 6.932, 8.455], [-11.923, 6.93, 8.454], [-2.008, 3.474, 8.449], [-6.046, 3.556, 8.751], [-10.036, 3.497, 8.958], [-8.124, 0.126, 8.975], [-10.809, 6.826, 10.753], [-0.459, 1.956, 10.826], [-4.004, 6.188, 10.753], [-2.338, 4.291, 10.76], [-7.242, 2.736, 10.848], [-5.067, 3.948, 11.782], [-10.195, 2.825, 11.636], [-8.536, 0.766, 11.7], [-1.727, 6.86, 11.93], [0.045, 4.764, 11.92], [-3.554, 1.844, 11.986], [-6.874, 5.809, 11.984], [-9.7, 5.6, 13.018], [-6.212, 1.612, 13.067], [-11.399, 0.733, 13.164], [-8.022, 3.631, 13.135], [-1.122, 2.694, 13.203], [-4.553, 6.628, 13.218], [-2.838, 4.637, 13.252], [-2.246, 0.535, 14.413], [-9.142, 1.52, 14.379], [-0.504, 5.492, 14.409], [-5.727, 4.49, 14.377], [-10.848, 3.49, 14.421], [-3.998, 2.519, 14.505], [-7.44, 6.482, 14.474], [-10.294, 6.296, 15.697], [-8.559, 4.323, 15.681], [-5.126, 0.35, 15.739], [-6.851, 2.328, 15.699], [-3.407, 5.328, 15.763], [-1.67, 3.334, 15.756], [0.052, 1.352, 15.725], [-7.99, 0.186, 16.99], [-6.279, 5.147, 17.026], [-2.829, 1.176, 17.062], [-4.558, 3.172, 17.003], [-1.124, 6.15, 17.023], [-11.434, 4.165, 16.994], [-9.716, 2.168, 16.994], [-5.708, 1.011, 18.322], [-3.983, 5.971, 18.354], [-0.526, 2.008, 18.353], [-2.262, 3.997, 18.344], [-10.867, 6.967, 18.293], [-9.145, 4.977, 18.311], [-7.416, 3.007, 18.298], [-3.389, 1.846, 19.64], [-1.708, 6.787, 19.676], [-10.296, 2.831, 19.57], [0.021, 4.809, 19.632], [-8.583, 0.845, 19.609], [-6.846, 5.825, 19.624], [-5.125, 3.821, 19.635]]}}, {"contact_face": "(211)", "contact_strains_percent": [2.1, -3.7], "area_angstrom2": 83.7, "formula": "Ge97Mo67", "electron_barrier_eV": 0.55, "hole_barrier_eV": 0.1, "interface_energy_J_per_m2": 1.21, "k_mesh": [4, 2, 1], "largest_force_eV_per_angstrom": 0.079, "relaxation_settled": true, "thickest_mixed_layer_angstrom": 0.5, "contact_atoms": 67, "contact_atoms_over_3.6_angstrom_from_the_semiconductors": 36, "structure_from_the_learned_potential": {"lattice_angstrom": [[0.0, 6.951, 0.0], [-12.04, 0.0, 0.0], [-0.515, 2.728, 38.442]], "species": ["Mo", "Mo", "Mo", "Mo", "Mo", "Mo", "Mo", "Mo", "Mo", "Mo", "Mo", "Mo", "Mo", "Mo", "Ge", "Ge", "Mo", "Mo", "Mo", "Mo", "Mo", "Ge", "Ge", "Ge", "Ge", "Ge", "Ge", "Ge", "Ge", "Ge", "Ge", "Ge", "Ge", "Ge", "Ge", "Ge", "Ge", "Ge", "Ge", "Ge", "Ge", "Ge", "Ge", "Ge", "Ge", "Ge", "Ge", "Ge", "Ge", "Ge", "Ge", "Ge", "Ge", "Ge", "Ge", "Ge", "Ge", "Ge", "Ge", "Ge", "Ge", "Ge", "Ge", "Ge", "Ge", "Ge", "Ge", "Ge", "Ge", "Ge", "Ge", "Ge", "Ge", "Ge", "Ge", "Ge", "Ge", "Ge", "Ge", "Ge", "Ge", "Ge", "Ge", "Ge", "Ge", "Ge", "Ge", "Ge", "Ge", "Ge", "Ge", "Ge", "Ge", "Ge", "Ge", "Ge", "Ge", "Ge", "Ge", "Ge", "Ge", "Ge", "Ge", "Ge", "Ge", "Ge", "Ge", "Ge", "Ge", "Ge", "Ge", "Ge", "Ge", "Ge", "Ge", "Mo", "Mo", "Mo", "Mo", "Mo", "Mo", "Ge", "Mo", "Mo", "Mo", "Mo", "Mo", "Mo", "Mo", "Mo", "Mo", "Mo", "Mo", "Mo", "Mo", "Mo", "Mo", "Mo", "Mo", "Mo", "Mo", "Mo", "Mo", "Mo", "Mo", "Mo", "Mo", "Mo", "Mo", "Mo", "Mo", "Mo", "Mo", "Mo", "Mo", "Mo", "Mo", "Mo", "Mo", "Mo", "Mo", "Mo", "Mo", "Mo"], "cartesian_positions_angstrom": [[-9.961, 2.879, -16.067], [-6.532, 5.89, -16.053], [-8.24, 0.88, -15.983], [-11.657, 4.845, -15.946], [-4.792, 3.893, -15.924], [-1.37, 6.833, -15.914], [-3.086, 1.906, -15.844], [-10.509, 0.06, -14.758], [-7.06, 3.035, -14.748], [-3.652, 6.047, -14.675], [-5.375, 1.043, -14.707], [-0.208, 2.018, -14.634], [-8.76, 4.981, -14.629], [-1.922, 4.035, -14.563], [-9.324, 2.271, -13.604], [-6.081, 5.248, -13.578], [-11.088, 4.14, -13.386], [-0.697, 6.204, -13.36], [-2.562, 1.219, -13.294], [-7.753, 0.263, -13.237], [-4.336, 3.413, -13.191], [-10.074, 6.308, -12.282], [-2.867, 5.404, -12.232], [-5.574, 1.271, -12.163], [-0.412, 2.47, -12.011], [-2.723, 2.904, -11.117], [-7.76, 5.601, -11.137], [-9.695, 3.821, -11.117], [-7.988, 1.824, -11.112], [-6.046, 3.621, -11.065], [-12.049, 0.243, -11.046], [-3.72, 0.378, -10.855], [-7.975, 0.064, -8.879], [-2.098, 3.425, -8.706], [-10.066, 3.545, -8.659], [-12.03, 6.971, -8.618], [-6.004, 3.495, -8.584], [-3.981, 6.957, -8.476], [-0.067, 4.634, -7.854], [-9.981, 1.181, -7.854], [-8.036, 4.706, -7.789], [-6.03, 1.165, -7.793], [-4.013, 4.619, -7.764], [-1.976, 1.17, -7.743], [-6.02, 1.158, -5.325], [-8.027, 4.634, -5.325], [-2.007, 1.158, -5.325], [-4.013, 4.634, -5.325], [-10.033, 1.158, -5.325], [0.0, 4.634, -5.325], [-4.013, 2.317, -4.506], [-6.02, 5.793, -4.506], [0.0, 2.317, -4.506], [-2.007, 5.793, -4.506], [-8.027, 2.317, -4.506], [-10.033, 5.793, -4.506], [-4.013, 2.317, -2.048], [-6.02, 5.793, -2.048], [0.0, 2.317, -2.048], [-2.007, 5.793, -2.048], [-8.027, 2.317, -2.048], [-10.033, 5.793, -2.048], [-2.007, 3.476, -1.229], [-4.013, 6.951, -1.229], [-10.033, 3.476, -1.229], [0.0, 6.951, -1.229], [-6.02, 3.476, -1.229], [-8.027, 6.951, -1.229], [-2.007, 3.476, 1.229], [-4.013, 6.951, 1.229], [-10.033, 3.476, 1.229], [0.0, 6.951, 1.229], [-6.02, 3.476, 1.229], [-8.027, 6.951, 1.229], [0.0, 4.634, 2.048], [-2.007, 1.158, 2.048], [-8.027, 4.634, 2.048], [-10.033, 1.158, 2.048], [-4.013, 4.634, 2.048], [-6.02, 1.158, 2.048], [0.0, 4.634, 4.506], [-2.007, 1.158, 4.506], [-8.027, 4.634, 4.506], [-10.033, 1.158, 4.506], [-4.013, 4.634, 4.506], [-6.02, 1.158, 4.506], [-10.033, 5.793, 5.325], [0.0, 2.317, 5.325], [-6.02, 5.793, 5.325], [-8.027, 2.317, 5.325], [-2.007, 5.793, 5.325], [-4.013, 2.317, 5.325], [-2.032, 5.775, 7.753], [-7.99, 2.323, 7.749], [-12.018, 2.348, 7.757], [-10.005, 5.799, 7.8], [-3.99, 2.379, 7.86], [-6.063, 5.792, 7.866], [-0.014, -0.001, 8.458], [-4.026, 0.023, 8.593], [-10.02, 3.462, 8.59], [-8.06, 0.068, 8.706], [-1.913, 3.504, 8.724], [-6.028, 3.457, 8.759], [-0.31, 6.409, 10.798], [-10.104, 2.905, 11.003], [-3.996, 6.849, 11.026], [-8.268, 0.975, 11.052], [-1.285, 3.964, 11.141], [-6.326, 2.787, 11.205], [-8.301, 4.278, 11.896], [-3.579, 4.614, 12.13], [-10.574, 5.638, 12.239], [-1.026, 1.328, 12.274], [-5.986, 0.274, 12.346], [-11.614, 3.301, 13.185], [-8.268, 6.459, 13.303], [-4.719, 2.464, 13.365], [-1.269, 5.424, 13.421], [-3.104, 0.361, 13.432], [-6.327, 4.458, 13.447], [-9.832, 1.52, 13.628], [-1.88, 2.59, 14.633], [-7.043, 1.677, 14.631], [-8.717, 3.676, 14.664], [-3.549, 4.59, 14.726], [-0.156, 0.601, 14.72], [-10.49, 5.607, 14.769], [-5.327, 6.597, 14.782], [-0.708, 4.742, 15.934], [-11.04, 2.782, 15.95], [-5.881, 3.789, 15.974], [-4.172, 1.792, 15.978], [-7.607, 5.795, 15.984], [-2.427, 6.754, 16.009], [-9.311, 0.797, 16.062], [-6.451, 1.002, 17.266], [-8.169, 2.966, 17.237], [-9.903, 4.922, 17.292], [-1.303, 1.961, 17.249], [-11.621, -0.028, 17.294], [-3.005, 3.929, 17.276], [-4.734, 5.922, 17.305], [-8.751, 0.151, 18.58], [-10.485, 2.128, 18.583], [-0.158, 4.102, 18.57], [-3.588, 1.136, 18.587], [-1.868, 6.099, 18.585], [-5.305, 3.121, 18.579], [-7.028, 5.117, 18.572], [-11.045, 6.26, 19.883], [-0.731, 1.292, 19.91], [-2.447, 3.282, 19.918], [-5.862, 0.306, 19.884], [-4.159, 5.277, 19.921], [-7.598, 2.293, 19.871], [-9.312, 4.263, 19.859], [-1.325, 5.428, 21.23], [-3.0, 0.462, 21.257], [-4.731, 2.468, 21.186], [-8.161, 6.422, 21.201], [-6.429, 4.46, 21.168], [-9.896, 1.447, 21.183], [-11.624, 3.45, 21.181]]}, "structure_relaxed_in_r2scan": {"lattice_angstrom": [[0.0, 6.951, 0.0], [-12.04, 0.0, 0.0], [-0.509, 2.693, 38.378]], "species": ["Mo", "Mo", "Mo", "Mo", "Mo", "Mo", "Mo", "Mo", "Mo", "Mo", "Mo", "Mo", "Mo", "Mo", "Ge", "Ge", "Mo", "Mo", "Mo", "Mo", "Mo", "Ge", "Ge", "Ge", "Ge", "Ge", "Ge", "Ge", "Ge", "Ge", "Ge", "Ge", "Ge", "Ge", "Ge", "Ge", "Ge", "Ge", "Ge", "Ge", "Ge", "Ge", "Ge", "Ge", "Ge", "Ge", "Ge", "Ge", "Ge", "Ge", "Ge", "Ge", "Ge", "Ge", "Ge", "Ge", "Ge", "Ge", "Ge", "Ge", "Ge", "Ge", "Ge", "Ge", "Ge", "Ge", "Ge", "Ge", "Ge", "Ge", "Ge", "Ge", "Ge", "Ge", "Ge", "Ge", "Ge", "Ge", "Ge", "Ge", "Ge", "Ge", "Ge", "Ge", "Ge", "Ge", "Ge", "Ge", "Ge", "Ge", "Ge", "Ge", "Ge", "Ge", "Ge", "Ge", "Ge", "Ge", "Ge", "Ge", "Ge", "Ge", "Ge", "Ge", "Ge", "Ge", "Ge", "Ge", "Ge", "Ge", "Ge", "Ge", "Ge", "Ge", "Ge", "Mo", "Mo", "Mo", "Mo", "Mo", "Mo", "Ge", "Mo", "Mo", "Mo", "Mo", "Mo", "Mo", "Mo", "Mo", "Mo", "Mo", "Mo", "Mo", "Mo", "Mo", "Mo", "Mo", "Mo", "Mo", "Mo", "Mo", "Mo", "Mo", "Mo", "Mo", "Mo", "Mo", "Mo", "Mo", "Mo", "Mo", "Mo", "Mo", "Mo", "Mo", "Mo", "Mo", "Mo", "Mo", "Mo", "Mo", "Mo", "Mo"], "cartesian_positions_angstrom": [[-9.98, 2.932, -16.011], [-6.538, 5.936, -16.026], [-8.258, 0.953, -15.944], [-11.674, 4.898, -15.941], [-4.803, 3.93, -15.884], [-1.36, 6.875, -15.92], [-3.079, 1.94, -15.833], [-10.508, 0.073, -14.725], [-7.061, 3.063, -14.727], [-3.641, 6.082, -14.666], [-5.368, 1.065, -14.66], [-0.21, 2.038, -14.606], [-8.788, 5.009, -14.59], [-1.903, 4.088, -14.576], [-9.324, 2.295, -13.576], [-6.045, 5.289, -13.572], [-11.101, 4.164, -13.339], [-0.712, 6.2, -13.335], [-2.506, 1.239, -13.323], [-7.77, 0.262, -13.269], [-4.292, 3.433, -13.189], [-10.053, 6.301, -12.231], [-2.892, 5.452, -12.208], [-5.675, 1.354, -12.12], [-0.431, 2.457, -11.975], [-2.793, 2.781, -11.081], [-7.712, 5.634, -11.102], [-9.678, 3.883, -11.082], [-8.028, 1.795, -11.112], [-5.955, 3.713, -11.051], [-12.061, 0.195, -11.014], [-3.834, 0.391, -10.859], [-7.987, 0.011, -8.822], [-2.108, 3.416, -8.701], [-10.06, 3.502, -8.65], [-12.046, 6.937, -8.582], [-6.01, 3.473, -8.584], [-3.991, 6.951, -8.464], [-0.06, 4.59, -7.843], [-10.001, 1.144, -7.836], [-8.042, 4.652, -7.783], [-6.041, 1.141, -7.788], [-4.027, 4.608, -7.76], [-1.984, 1.159, -7.742], [-6.02, 1.158, -5.325], [-8.027, 4.634, -5.325], [-2.007, 1.158, -5.325], [-4.013, 4.634, -5.325], [-10.033, 1.158, -5.325], [0.0, 4.634, -5.325], [-4.013, 2.317, -4.506], [-6.02, 5.793, -4.506], [0.0, 2.317, -4.506], [-2.007, 5.793, -4.506], [-8.027, 2.317, -4.506], [-10.033, 5.793, -4.506], [-4.013, 2.317, -2.048], [-6.02, 5.793, -2.048], [0.0, 2.317, -2.048], [-2.007, 5.793, -2.048], [-8.027, 2.317, -2.048], [-10.033, 5.793, -2.048], [-2.007, 3.476, -1.229], [-4.013, 6.951, -1.229], [-10.033, 3.476, -1.229], [0.0, 6.951, -1.229], [-6.02, 3.476, -1.229], [-8.027, 6.951, -1.229], [-2.007, 3.476, 1.229], [-4.013, 6.951, 1.229], [-10.033, 3.476, 1.229], [0.0, 6.951, 1.229], [-6.02, 3.476, 1.229], [-8.027, 6.951, 1.229], [0.0, 4.634, 2.048], [-2.007, 1.158, 2.048], [-8.027, 4.634, 2.048], [-10.033, 1.158, 2.048], [-4.013, 4.634, 2.048], [-6.02, 1.158, 2.048], [0.0, 4.634, 4.506], [-2.007, 1.158, 4.506], [-8.027, 4.634, 4.506], [-10.033, 1.158, 4.506], [-4.013, 4.634, 4.506], [-6.02, 1.158, 4.506], [-10.033, 5.793, 5.325], [0.0, 2.317, 5.325], [-6.02, 5.793, 5.325], [-8.027, 2.317, 5.325], [-2.007, 5.793, 5.325], [-4.013, 2.317, 5.325], [-2.03, 5.788, 7.751], [-7.997, 2.335, 7.752], [-12.014, 2.357, 7.757], [-9.994, 5.794, 7.794], [-3.987, 2.379, 7.855], [-6.053, 5.796, 7.864], [-0.003, 0.0, 8.423], [-4.013, 0.025, 8.583], [-10.017, 3.46, 8.601], [-8.052, 0.065, 8.692], [-1.914, 3.515, 8.702], [-6.023, 3.453, 8.739], [-0.25, 6.443, 10.778], [-10.119, 2.85, 10.999], [-3.987, 6.853, 11.036], [-8.304, 0.949, 11.02], [-1.24, 4.059, 11.103], [-6.361, 2.768, 11.155], [-8.331, 4.224, 11.964], [-3.543, 4.6, 12.108], [-10.554, 5.622, 12.204], [-1.026, 1.311, 12.255], [-6.033, 0.266, 12.299], [-11.64, 3.287, 13.167], [-8.27, 6.473, 13.344], [-4.743, 2.468, 13.295], [-1.289, 5.432, 13.434], [-3.102, 0.415, 13.438], [-6.293, 4.48, 13.409], [-9.872, 1.488, 13.636], [-1.902, 2.583, 14.628], [-7.016, 1.663, 14.595], [-8.722, 3.653, 14.678], [-3.542, 4.591, 14.713], [-0.182, 0.597, 14.705], [-10.481, 5.601, 14.741], [-5.333, 6.578, 14.753], [-0.716, 4.741, 15.905], [-11.032, 2.769, 15.932], [-5.88, 3.768, 15.924], [-4.157, 1.786, 15.976], [-7.585, 5.765, 15.969], [-2.444, 6.751, 16.004], [-9.296, 0.776, 16.05], [-6.443, 0.989, 17.235], [-8.164, 2.962, 17.221], [-9.907, 4.923, 17.268], [-1.296, 1.961, 17.222], [-11.621, -0.038, 17.265], [-3.01, 3.933, 17.258], [-4.738, 5.912, 17.274], [-8.742, 0.149, 18.559], [-10.476, 2.123, 18.55], [-0.146, 4.102, 18.546], [-3.586, 1.137, 18.571], [-1.863, 6.099, 18.552], [-5.302, 3.116, 18.554], [-7.03, 5.11, 18.537], [-11.039, 6.267, 19.843], [-0.72, 1.289, 19.869], [-2.44, 3.285, 19.873], [-5.861, 0.305, 19.859], [-4.165, 5.271, 19.893], [-7.596, 2.299, 19.849], [-9.303, 4.273, 19.845], [-1.321, 5.42, 21.193], [-2.996, 0.465, 21.203], [-4.723, 2.468, 21.157], [-8.157, 6.429, 21.158], [-6.417, 4.459, 21.143], [-9.89, 1.454, 21.157], [-11.616, 3.461, 21.135]]}}], "notes_on_the_results": {"notes": ["at hole barriers under 0.02 eV the Fermi level is inside r²SCAN's own valence band, whose holes may hold the barrier up"]}, "run_times": ["structure search with the learned potential PET-MAD, 5 runs (111 to 164 atoms): 544 to 676 s each on 16 vCPUs (AMD EPYC, Intel Xeon).", "r²SCAN relaxation in our DFT code, 4 runs (111 to 164 atoms): 119 to 394 s each on 16 vCPUs (AMD EPYC).", "r²SCAN single point in our DFT code (162 atoms): 522 s on 60 vCPUs (AMD EPYC).", "r²SCAN single point in our DFT code, 2 runs (111 to 158 atoms): 164 to 208 s each on 16 vCPUs (AMD EPYC).", "r²SCAN single point in our DFT code (164 atoms): 121 s on 60 vCPUs (AMD EPYC)."]}